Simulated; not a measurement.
{"material": "amorphous ScTaO₄ on SiGe", "family": "amorphous insulators on silicon, germanium and other cubic channels", "design": {"channel": "SiGe", "host": "Ta", "guest": "Sc", "share": 0.5, "nitrogen": 0}, "what": "one cell of amorphous ScTaO₄", "formula": "Sc17Ta17O68", "method": "Quenched from the melt with the learned potential PET-MAD, which also gave the vibrations, and relaxed with its cell in r²SCAN (our DFT code). The gap with vibrations is from one snapshot, so its difference from the gap at rest is noisy. A gap is at Γ. It passes over one filled level for every 20 anions, and up to as many empty ones that are spread over fewer than ten atoms. The optical permittivity is from r²SCAN in VASP.", "check_against_measurements": {"summary": "This method failed its check, against internal photoemission from one group on 12 channels and photoemission from seven groups on silicon. Between channels, a change in the insulator's conduction edge over the channel's valence edge was 0.68 eV off (root mean square), where 0.5 was allowed and predicting no change gives 0.70. A change of insulator was 0.69 eV off for electrons, against 0.64, and 0.87 for holes, against 0.92. Without silica, both were about twice as far off as predicting no change. Against internal photoemission, the conduction edges of insulators other than silica lay 0.5 eV too low on silicon, on average, and 0.5 eV too high on germanium. Barriers for holes were 0.7 eV too high on average, and Al₂O₃'s and HfO₂'s on silicon 0.9 to 2.3 eV too high. Nine of the alloy channels weren't compared, SiGe among them. The channel's gap, which the barrier for electrons subtracts, is unchecked, as are the density, the permittivity and the bonds.", "properties": {}}, "caveats": ["By our own rule, a cell is partly crystallised if its cations' strongest Bragg peak is over half a perfect crystal's. Glassy ones have 0.15 to 0.4 of it, and some lie between.", "The hybrid's gaps of these glasses can miss those of real films by about 2 eV either way. Silica's is 9.9 eV against a measured 8.9 (Afanas'ev and Stesmans, 2000)."], "quench_ps": 14.1, "partly_crystallised": false, "density_g_cm3": 5.406, "optical_permittivity_zz": 3.777, "gap_ev": {"r2scan": 4.057, "hse06": 5.12, "dielectric_dependent_pbe0": 6.027, "dielectric_dependent_pbe0_with_vibrations": 5.628}, "cations": {"Sc": {"anions_around": 6.0, "median_bond_angstrom": 2.109}, "Ta": {"anions_around": 5.529, "median_bond_angstrom": 1.948}}, "largest_force_left_ev_angstrom": 0.034, "structure_from_learned_potential": {"lattice_angstrom": [[11.467, 0.0, 0.0], [0.0, 11.467, 0.0], [0.0, 0.0, 11.467]], "sites_fractional": [["Sc", 0.049, 0.96, 0.3872], ["O", 0.7348, 0.644, 0.1968], ["Ta", 0.7693, 0.7886, 0.7728], ["O", 0.6958, 0.7605, 0.4099], ["Ta", 0.1984, 0.6905, 0.0006], ["O", 0.6563, 0.062, 0.5362], ["O", 0.5195, 0.8092, 0.1783], ["Ta", 0.6413, 0.2235, 0.6077], ["O", 0.4862, 0.9556, 0.7719], ["O", 0.9041, 0.2864, 0.2991], ["O", 0.0879, 0.44, 0.847], ["Sc", 0.6065, 0.0388, 0.877], ["O", 0.9025, 0.6894, 0.0242], ["O", 0.1706, 0.0955, 0.1746], ["O", 0.9516, 0.3912, 0.5397], ["Ta", 0.4115, 0.4984, 0.0872], ["Ta", 0.9463, 0.8018, 0.1379], ["Ta", 0.5862, 0.5901, 0.7895], ["Sc", 0.9857, 0.5837, 0.8792], ["Sc", 0.9554, 0.8561, 0.597], ["O", 0.0843, 0.4869, 0.359], ["O", 0.8727, 0.9382, 0.4387], ["O", 0.4618, 0.5239, 0.7161], ["O", 0.3284, 0.5575, 0.9415], ["O", 0.2264, 0.9817, 0.4014], ["O", 0.7175, 0.3684, 0.6584], ["O", 0.7425, 0.9302, 0.8391], ["O", 0.7482, 0.4954, 0.3912], ["O", 0.6264, 0.2561, 0.2495], ["Sc", 0.1462, 0.39, 0.0039], ["O", 0.2868, 0.9482, 0.6324], ["Ta", 0.3499, 0.8744, 0.7692], ["Ta", 0.716, 0.929, 0.4638], ["Sc", 0.7899, 0.3906, 0.8193], ["O", 0.0836, 0.7972, 0.481], ["O", 0.3134, 0.176, 0.4743], ["O", 0.0241, 0.2954, 0.0858], ["Sc", 0.2814, 0.824, 0.5028], ["Sc", 0.0029, 0.1362, 0.1999], ["O", 0.3251, 0.8105, 0.9344], ["Sc", 0.2592, 0.4641, 0.3098], ["O", 0.8463, 0.1553, 0.1226], ["O", 0.492, 0.2794, 0.5938], ["Sc", 0.1952, 0.0878, 0.5764], ["O", 0.9858, 0.9501, 0.2204], ["O", 0.6566, 0.9663, 0.3087], ["O", 0.125, 0.5758, 0.5969], ["O", 0.5438, 0.6103, 0.0414], ["Ta", 0.7482, 0.3342, 0.3167], ["Ta", 0.6441, 0.9269, 0.149], ["O", 0.4625, 0.1416, 0.9409], ["O", 0.1448, 0.2759, 0.5708], ["O", 0.7653, 0.8536, 0.6128], ["O", 0.6942, 0.6382, 0.6756], ["O", 0.7918, 0.8741, 0.1155], ["Ta", 0.3261, 0.3163, 0.575], ["O", 0.4236, 0.8056, 0.4233], ["O", 0.3234, 0.7376, 0.672], ["O", 0.9287, 0.7686, 0.7572], ["Ta", 0.0828, 0.6248, 0.4518], ["Sc", 0.7469, 0.572, 0.0346], ["O", 0.4264, 0.5357, 0.2521], ["O", 0.0578, 0.133, 0.3741], ["O", 0.2657, 0.4323, 0.1324], ["O", 0.0439, 0.9973, 0.5836], ["O", 0.3343, 0.6976, 0.1176], ["O", 0.3359, 0.4256, 0.4604], ["O", 0.9051, 0.5037, 0.7333], ["Ta", 0.7929, 0.6514, 0.3442], ["O", 0.2608, 0.4187, 0.6922], ["Sc", 0.0454, 0.3103, 0.4143], ["Sc", 0.0761, 0.415, 0.6724], ["O", 0.2301, 0.2485, 0.9432], ["Sc", 0.5168, 0.2029, 0.1244], ["O", 0.3995, 0.1394, 0.2311], ["Sc", 0.4049, 0.7104, 0.2899], ["O", 0.4901, 0.3643, 0.061], ["O", 0.8204, 0.2511, 0.9092], ["O", 0.7269, 0.2665, 0.4634], ["Ta", 0.8619, 0.3011, 0.0577], ["O", 0.4963, 0.7235, 0.8399], ["O", 0.7171, 0.6877, 0.8936], ["Ta", 0.3176, 0.1438, 0.8646], ["O", 0.0995, 0.8053, 0.0705], ["O", 0.1512, 0.6788, 0.8444], ["O", 0.6512, 0.4722, 0.8848], ["O", 0.2362, 0.6594, 0.3774], ["O", 0.9087, 0.6368, 0.4842], ["O", 0.6288, 0.0717, 0.0777], ["O", 0.649, 0.1594, 0.7551], ["Sc", 0.8229, 0.494, 0.5779], ["O", 0.9445, 0.7122, 0.2771], ["O", 0.2525, 0.9953, 0.8523], ["Sc", 0.296, 0.5771, 0.7549], ["O", 0.2015, 0.2942, 0.3118], ["O", 0.7646, 0.4086, 0.1476], ["O", 0.5673, 0.8863, 0.9885], ["Ta", 0.2567, 0.1347, 0.3058], ["O", 0.8735, 0.4682, 0.9629], ["O", 0.3072, 0.1819, 0.7072], ["Ta", 0.4697, 0.7574, 0.0107], ["O", 0.1026, 0.5669, 0.0399]]}, "structure_after_r2scan": {"lattice_angstrom": [[11.614, 0.031, -0.006], [0.031, 11.356, -0.034], [-0.006, -0.034, 11.479]], "sites_fractional": [["Sc", 0.0509, 0.9525, 0.3892], ["O", 0.7334, 0.6423, 0.194], ["Ta", 0.7594, 0.7899, 0.7784], ["O", 0.7019, 0.7555, 0.4135], ["Ta", 0.1892, 0.6916, 0.0091], ["O", 0.6626, 0.0623, 0.5371], ["O", 0.5151, 0.8094, 0.1814], ["Ta", 0.6441, 0.2245, 0.6043], ["O", 0.4628, 0.9831, 0.788], ["O", 0.9132, 0.2751, 0.2953], ["O", 0.105, 0.4615, 0.8327], ["Sc", 0.5994, 0.0508, 0.8814], ["O", 0.9046, 0.6942, 0.0191], ["O", 0.1761, 0.0834, 0.1704], ["O", 0.9609, 0.3723, 0.5397], ["Ta", 0.4054, 0.5014, 0.0867], ["Ta", 0.9403, 0.8054, 0.138], ["Ta", 0.5706, 0.605, 0.8224], ["Sc", 0.9854, 0.5938, 0.8655], ["Sc", 0.9553, 0.8595, 0.6057], ["O", 0.089, 0.478, 0.3601], ["O", 0.8767, 0.9379, 0.4437], ["O", 0.4493, 0.5312, 0.7566], ["O", 0.3041, 0.5505, 0.9478], ["O", 0.2276, 0.9677, 0.3991], ["O", 0.7186, 0.3701, 0.6545], ["O", 0.7256, 0.9365, 0.8348], ["O", 0.7528, 0.488, 0.383], ["O", 0.6293, 0.262, 0.2471], ["Sc", 0.157, 0.3985, 0.992], ["O", 0.2962, 0.9415, 0.6305], ["Ta", 0.3449, 0.8734, 0.7773], ["Ta", 0.722, 0.926, 0.4664], ["Sc", 0.7885, 0.3976, 0.814], ["O", 0.0771, 0.7901, 0.4881], ["O", 0.3184, 0.1652, 0.4692], ["O", 0.0368, 0.2984, 0.0727], ["Sc", 0.2812, 0.8104, 0.5112], ["Sc", 0.0109, 0.1315, 0.1939], ["O", 0.3117, 0.822, 0.9474], ["Sc", 0.259, 0.4563, 0.3081], ["O", 0.8617, 0.1534, 0.1073], ["O", 0.4982, 0.2832, 0.5821], ["Sc", 0.2034, 0.0803, 0.5762], ["O", 0.9802, 0.9516, 0.223], ["O", 0.6584, 0.9623, 0.3125], ["O", 0.1243, 0.5695, 0.5984], ["O", 0.5211, 0.6173, 0.0115], ["Ta", 0.7578, 0.3275, 0.3102], ["Ta", 0.6421, 0.9331, 0.1507], ["O", 0.4602, 0.1508, 0.9514], ["O", 0.1531, 0.2659, 0.5665], ["O", 0.769, 0.8539, 0.6153], ["O", 0.6637, 0.6623, 0.7], ["O", 0.7863, 0.8771, 0.1135], ["Ta", 0.3323, 0.3084, 0.5674], ["O", 0.424, 0.7911, 0.435], ["O", 0.3098, 0.7314, 0.6841], ["O", 0.919, 0.7651, 0.7644], ["Ta", 0.0836, 0.6184, 0.4532], ["Sc", 0.7619, 0.5741, 0.0316], ["O", 0.4258, 0.5366, 0.249], ["O", 0.0676, 0.124, 0.3697], ["O", 0.2672, 0.4252, 0.1318], ["O", 0.0506, 0.9953, 0.585], ["O", 0.3284, 0.6976, 0.1212], ["O", 0.3397, 0.4203, 0.454], ["O", 0.904, 0.5034, 0.7234], ["Ta", 0.7947, 0.6471, 0.3407], ["O", 0.2667, 0.4127, 0.6821], ["Sc", 0.0533, 0.2985, 0.4102], ["Sc", 0.0839, 0.4042, 0.6674], ["O", 0.2339, 0.2524, 0.9227], ["Sc", 0.515, 0.2075, 0.1254], ["O", 0.4033, 0.1293, 0.2298], ["Sc", 0.4034, 0.7103, 0.2934], ["O", 0.4933, 0.3726, 0.0618], ["O", 0.8316, 0.2553, 0.8967], ["O", 0.7371, 0.2666, 0.4606], ["Ta", 0.8771, 0.3014, 0.0458], ["O", 0.4817, 0.7565, 0.8434], ["O", 0.7092, 0.7037, 0.9121], ["Ta", 0.3245, 0.139, 0.858], ["O", 0.0951, 0.8089, 0.0818], ["O", 0.1423, 0.6923, 0.8531], ["O", 0.6606, 0.4824, 0.8937], ["O", 0.2329, 0.6576, 0.379], ["O", 0.9116, 0.6201, 0.4756], ["O", 0.6359, 0.0818, 0.0852], ["O", 0.6414, 0.1681, 0.7541], ["Sc", 0.8325, 0.4725, 0.5642], ["O", 0.9402, 0.713, 0.2745], ["O", 0.2409, 0.998, 0.845], ["Sc", 0.2753, 0.5689, 0.764], ["O", 0.2067, 0.2838, 0.3078], ["O", 0.7827, 0.4047, 0.1433], ["O", 0.5536, 0.9049, 0.9986], ["Ta", 0.2607, 0.1214, 0.3025], ["O", 0.8838, 0.4724, 0.9526], ["O", 0.3205, 0.1783, 0.701], ["Ta", 0.4556, 0.7747, 0.0177], ["O", 0.0953, 0.5672, 0.0449]]}, "run_times": ["r²SCAN and HSE06 on the channel's crystal in our DFT code (8 atoms): 40 s on 16 vCPUs (AMD EPYC).", "melt, quench and vibrations of the glass with PET-MAD, 6 runs (102 atoms): 1,487 to 1,581 s each on 4 vCPUs (AMD EPYC).", "r²SCAN relaxation of the glass in our DFT code, 6 runs (102 atoms): 207 to 460 s each on 16 vCPUs (AMD EPYC).", "levels of the glass in our DFT code, once with HSE06 and twice with dielectric-dependent PBE0, 6 runs (102 atoms): 228 to 411 s each on 16 vCPUs (AMD EPYC).", "melt and quench of the insulator on the channel with PET-MAD, 10 runs (224 atoms): 568 to 1,535 s each on 16 vCPUs (AMD EPYC, Intel Xeon).", "r²SCAN relaxation of the stack in our DFT code, 10 runs (224 atoms): 166 to 635 s each on 16 vCPUs (AMD EPYC, Intel Xeon)."]}